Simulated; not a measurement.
{"formula": "Sc2MnSi2", "space_group": "C2/m", "property": "orbital make-up of the electronic states", "method": {"name": "r²SCAN, with Löwdin's projections of the states", "program": "our DFT code", "known_error": "In our tests on 61 crystals, our DFT code and VASP agreed within 0.05 eV on a centre and 1 point on a share nine times in ten, but another choice of orbitals often changes a share by 10 to 60% of itself, and typically moves a centre by 0.1 eV, or by 0.3 for an early metal's d and 0.7 for a metal's p."}, "notes": ["Our DFT code projects the states on free atoms' orbitals, made orthogonal by Löwdin's method, and our own script averages over energy, so counts and shares are approximate.", "A shell's centre is the mean energy of the middle 80% of its filled states, over all its element's atoms, and its marks are the means around their 10% and 90% points. Its count includes its share of the bonds, so a formally empty shell has one too.", "Energies are from the Fermi level, and states are counted down to −12 eV, or −17 for Sc 3d and Si 3p. A shell may have gaps between its marks, so its centre is a mean and needn't be a level. Weight in a distant band can pull a mark far out, and the centre too.", "Densities of states are of both spins, and are converged to about 5%, except beside narrow peaks and in dips. Those at the Fermi level are averaged over about 0.1 eV, so beside a steep edge they take in its tail.", "The rest of the states lies in shells that aren't named, such as most elements' outer s, or in no orbital, as between the atoms. Most metals' empty p shells aren't projected on, so their neighbours' counts and shares take in part of that weight.", "The d shell of Sc is wide enough to take in part of the neighbours' states, so its weight in the filled states and at the Fermi level can be too high.", "The remaining notes are on the crystal's structure and ground state.", "r²SCAN can give a metal moments that are too large, or that the real one lacks, and can choose the wrong order."], "values": {"filled_shells": {"Sc 3d": {"electrons_per_atom": 1.9, "centre_eV": -1.99, "lower_mark_eV": -5.9, "upper_mark_eV": -0.5}, "Mn 3d": {"electrons_per_atom": 5.8, "centre_eV": -2.77, "lower_mark_eV": -4.3, "upper_mark_eV": -0.9}, "Si 3p": {"electrons_per_atom": 3.3, "centre_eV": -3.2, "lower_mark_eV": -6.0, "upper_mark_eV": -1.3}}, "states_at_the_fermi_level_per_eV_per_atom": 0.31, "mean_states_per_eV_per_atom_in_ranges_from_the_fermi_level": {"−1.5 to 0 eV": 0.54, "−0.3 to 0 eV": 0.25, "0 to 0.3 eV": 0.59, "0 to 1.5 eV": 0.73}, "shares_at_the_fermi_level_percent": {"Sc 3d": 58, "Mn 3d": 21, "Si 3p": 11, "the rest": 11}, "states_at_the_fermi_level_per_eV_per_atom_of_its_element": {"Sc 3d": 0.45, "Mn 3d": 0.32, "Si 3p": 0.084}}, "structure": {"cell": {"a": 10.208, "b": 4.003, "c": 9.495, "beta": 117.76}, "sites": [["Sc", "4i", 0.0066, 0, 0.1777], ["Sc", "4i", 0.1844, 0, 0.6073], ["Mn", "4i", 0.2758, 0, 0.1326], ["Si", "4i", 0.366, 0, 0.9342], ["Si", "4i", 0.4832, 0, 0.6167]], "relaxed_in": "r²SCAN", "starting_structure": "a calculated one from the Alexandria database"}, "ground_state": {"method": "r²SCAN", "program": "our DFT code", "energy_above_hull_meV_per_atom": 1, "magnetic_order": "antiferromagnetic"}, "notes_on_the_results": {"notes": ["Within 1.5 eV of the Fermi level the density of states, per eV and atom and averaged over about 0.1 eV, is highest (1.05) at +1.10 eV. Within 1.5 eV of the Fermi level it is lowest (0.22) at −0.10 eV."]}, "run_times": {"this_property": ["Our DFT code, r²SCAN single point with density of states (10 atoms, 10×10×10 k-mesh, 18×18×18 k-mesh for the density of states, spin-polarised): 6.8 min on 16 vCPUs (AMD EPYC)."]}}